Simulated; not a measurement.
{"formula": "LiTl2CrBr6", "space_group": "P2_1/c", "property": "Bader charges", "method": {"name": "r²SCAN+U+rVV10 (U = 1 eV on Cr), with Bader's analysis of the density", "program": "our DFT code", "known_error": "In our tests on over 100 crystals, our DFT code's and VASP's mean charges of an element differed by 0.01 e in the median, and by about 0.3 e at most, in perchlorates, where our DFT code's match a calculation with all the electrons."}, "notes": ["A Bader charge is not an oxidation state: in a salt it's usually smaller, and in an alloy it also counts how the atoms share the space.", "Our own script averages the atoms' charges, and gives any maximum of the density on a bond between two like atoms of a non-metal or metalloid to those atoms.", "The values leave out spin–orbit coupling.", "The remaining notes are on the crystal's structure and ground state.", "In our tests on five chlorides and bromides, the gap in r²SCAN with a U was up to 1.5 eV too narrow.", "r²SCAN+U+rVV10 can choose the wrong magnetic order, or give one to a crystal that really has none."], "structure": {"cell": {"a": 7.198, "b": 7.252, "c": 12.664, "beta": 124.22}, "sites": [["Li", "2a", 0, 0, 0], ["Tl", "4e", 0.2376, 0.0449, 0.7498], ["Cr", "2d", 0.5, 0, 0.5], ["Br", "4e", 0.1914, 0.2011, 0.4738], ["Br", "4e", 0.2793, 0.7166, 0.4791], ["Br", "4e", 0.3123, -0.0043, 0.2614]], "relaxed_in": "r²SCAN+U+rVV10 (U = 1 eV on Cr)", "starting_structure": "a calculated one from the Alexandria database"}, "values": {"mean_charges_e": {"Li": 0.91, "Tl": 0.72, "Cr": 1.51, "Br": -0.65}, "mean_basin_volumes_Å3": {"Li": 3.9, "Tl": 30.3, "Cr": 10.1, "Br": 33.1}}, "ground_state": {"method": "r²SCAN+U+rVV10", "program": "our DFT code", "energy_above_hull_meV_per_atom": 21, "magnetic_order": "antiferromagnetic"}, "notes_on_the_results": {"notes": ["The remaining notes are on the crystal's structure and ground state.", "The spins lie 7.2 Å or more apart and hardly couple, so they would be paramagnetic at all but the lowest temperatures."]}, "run_times": {"this_property": ["Our DFT code, r²SCAN+U+rVV10 single point with Bader charges (20 atoms, 72 k-points, spin-polarised): 83 s on 16 vCPUs (Intel Xeon)."]}}